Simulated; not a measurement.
{"formula": "Tb5Au2Bi", "space_group": "I4/mcm", "property": "plasma frequency and Fermi velocity", "method": {"name": "r²SCAN", "program": "Our DFT code and BoltzTraP2 26.3.1", "known_error": "In our tests on 28 metals, its plasma frequencies missed the measured ones by 13% in the median and were mostly too high, most of all in the magnets Fe and FeSn, at 1.7 and 2.6 times the measured."}, "notes": ["BoltzTraP2 interpolated the bands from 851 irreducible k-points. The sums over the Fermi surface are at 300 K, without spin–orbit coupling. The plasma frequency is Drude's, unscreened. All electrons are taken to have one mean free path λ, which isn't calculated. Correlations that make electrons heavier are left out.", "The remaining notes are on the crystal's structure and ground state.", "Tb is calculated as trivalent, with its 4f electrons held in the core, so their moment and levels are left out. Its PAW file is pslibrary's, regenerated with an added f projector that was set by agreement with VASP.", "The ground state's values with spin–orbit coupling are our DFT code's without it, plus the changes that VASP finds in r²SCAN, since our DFT code can't add it with our PAW files that hold 4f electrons in the core."], "structure": {"cell": {"a": 8.133, "c": 13.115}, "sites": [["Tb", "4c", 0, 0, 0], ["Tb", "16l", 0.1539, 0.6539, 0.1403], ["Au", "8h", 0.3621, 0.8621, 0], ["Bi", "4a", 0, 0, 0.25]], "relaxed_in": "r²SCAN", "starting_structure": "a calculated one from the Materials Project"}, "values": {"plasma_frequency_eV": 2.23, "rms_fermi_velocity_1e5_m_per_s": 2.51, "resistivity_times_mean_free_path_1e-16_ohm_m2": 26.4, "lowest_plasma_frequency_eV": 2.1, "highest_plasma_frequency_eV": 2.47, "resistivity_times_mean_free_path_along_best_axis_1e-16_ohm_m2": 23.1, "resistivity_times_mean_free_path_along_worst_axis_1e-16_ohm_m2": 28.3}, "ground_state": {"method": "r²SCAN", "program": "our DFT code", "energy_above_hull_meV_per_atom": 12, "magnetic_order_without_4f_moments": "none"}, "notes_on_the_results": {"notes": ["The plasma frequency is 2.10 eV in the ab plane and 2.47 along c, with a root mean square of 2.23. On their own k-mesh, these sums have 0.82 states per eV and atom at the Fermi level.", "The resistivity times λ is 28.3 × 10⁻¹⁶ Ω m² in the ab plane and 23.1 along c, with a harmonic mean of 26.4."]}, "run_times": {"this_property": ["Our DFT code, r²SCAN single point with band energies, 9 runs (16 atoms, 5×5×5 k-mesh): from 15 s (bands at 27 k-points) to 96 s (bands at 851 k-points) on 16 vCPUs (AMD EPYC), summing to 6.4 min.", "BoltzTraP2, band interpolation and Boltzmann transport, 5 runs (16 atoms, 12 bands): from 2 s (27 irreducible k-points) to 8 s (851 irreducible k-points) on 4 vCPUs (AMD EPYC), summing to 18 s.", "Together these used 1.7 vCPU-hours."]}}